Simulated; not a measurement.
{"property": "adsorption energy", "adsorbate": "PhSH", "adsorbate_name": "benzenethiol", "adsorbate_formula": "C6H6S", "surface": "bare monoclinic WO₃(001)", "series": ["Adsorption of H2S and the thiols, RSH, on bare monoclinic WO₃(001), changing the group R", "Adsorption of substituted benzenes on bare monoclinic WO₃(001), changing the substituent", "Adsorption of PhSH on bare oxides, changing the oxide"], "definition": "The energy of the slab with one adsorbate, less those of the relaxed clean slab and the free adsorbate, so that a negative one means binding. It has no zero-point, thermal or spin–orbit term.", "method": "Plane-wave PAW DFT, with a dipole correction and Gaussian smearing of 0.01 eV, extrapolated to none. r²SCAN+rVV10 relaxed the slabs at a cutoff of 570 eV with a shifted 2×2 mesh. rev-vdW-DF2, RPBE-D3, HSE06-D3 and ωB97M-V are self-consistent single points on those structures, at 510 eV (570 for ωB97M-V). D3 is the dftd3 library's, with zero damping for RPBE and Becke–Johnson damping for HSE06. The free adsorbate is in a box, at Γ, relaxed from a conformer that the learned potential OrbMol chose. The DFT code's cutoffs are the middle of a smooth edge, and its single points have its search for lower electronic states. The slab's runs have no spin, and that with the adsorbate was tested for a magnetic state.", "slab": "The slab was cut from the bulk crystal, with 4 layers of octahedra, of which the lowest 2 are held. Half of the outer W keep their upright O. Its back is bare and relaxed. Its cell has 96 O and 32 W, and one adsorbate on one side, which is 0.92 per nm².", "search": "The learned potential PET-MAD with D3 and another learned potential proposed poses from 240 starts and 64 further moves. DFT took a few steps in 10 trials, and went on to relax 5. The search was for the whole molecule, and didn't look for its reactions, whose products may lie much lower. Starts were put in contact, so a barrier may lie between the gas and a structure here.", "known_errors": "Against 25 measured energies of small molecules on bare MgO, TiO₂ and ZnO, r²SCAN+rVV10 passed our check. It missed them by 0.12 eV on average (20% of their mean), always binding too strongly, and changes between like cases by 0.08 eV (23%). The other methods' errors in the energies were 9% in rev-vdW-DF2, 17% in RPBE-D3, 24% in HSE06-D3 and 19% in ωB97M-V. None of those adsorbates had S, so this case counts as unchecked. In 76 adsorptions of molecules on silicon and, less often, its oxide and nitride, mostly weak ones, the mean differences from our values corrected to CCSD(T) were 8% (0.05 eV) for r²SCAN+rVV10, 10% for rev-vdW-DF2, 12% for ωB97M-V, 15% for RPBE-D3 and 17% for HSE06-D3. In 70 random cases, two searches that were at least as thorough as this one differed by over 0.05 eV in five (by up to 1.2 eV, or about 50%), and in a sixth only one of them found a minimum with the molecule whole. So a lower structure is missed in a few per cent or more. In 25 cases, 1.3 to 2 times the area moved the energy by 0.02 eV on average (1%), and 0.19 at most. In 27 cases on nine crystalline faces, a slab half as thick again moved it by 0.01 eV on average (1%) and 0.08 at most, but on rutile TiO₂(110) the thickness moved it by up to 0.3 eV (12%).", "notes": ["The crystal's relaxed lattice is up to 2.5% from the measured one (Acta Cryst. B 25, 1420), and the slab's W planes lie 3 to 4% further apart than in that relaxed crystal."], "adsorption_energy_eV": {"r²SCAN+rVV10": -1.08, "rev-vdW-DF2": -0.92, "RPBE-D3": -0.9, "HSE06-D3": -1.2, "ωB97M-V": -1.08}, "agreement": "The 5 functionals agree on the sign. They span 0.30 eV, or 28% of r²SCAN+rVV10's value.", "log10_of_the_desorption_rate_per_s": {"about": "Only an estimate, which takes the binding energy for the barrier. Its prefactor of 1e16 per second is assumed, and could be off by two or three powers of ten. Each 0.1 eV of error in the energy is about another, and r²SCAN+rVV10 mostly binds too strongly, so the true rate is probably higher, and may lie outside the range. A reaction may come first.", "150 °C": {"r²SCAN+rVV10": 3, "range_over_the_functionals": [2, 5]}, "300 °C": {"r²SCAN+rVV10": 7, "range_over_the_functionals": [5, 8]}}, "in_r²SCAN+rVV10": {"geometry": {"about": "A bond here is a distance within 0.4 Å of the sum of two covalent radii, or 0.3 Å with H.", "binding": "Its S is bonded to 1 W of the surface.", "bonds_to_the_surface": {"adsorbate S (which had bonds to 1 C and 1 H) to surface W (which had bonds to 5 O)": {"ang": [2.84], "bond_index_ICOBI": [0.27]}}, "height_of_its_lowest_S_over_the_outermost_O_ang": 0.45, "its_most_changed_bonds_free_and_adsorbed_ang": {"S–C": [[1.762, 1.773]]}, "angles_free_and_adsorbed_deg": {"at its bonded S": [[96.8], [97.2]]}, "largest_move_in_the_slab_but_for_H_ang": {"O": 0.12}, "shortest_distance_to_its_periodic_images_ang": 5.91}, "parts_of_the_energy_eV": {"straining_the_slab": 0.17, "straining_the_adsorbate": 0.02, "between_its_periodic_images_without_the_slab": 0.0, "joining_the_two_in_those_shapes": -1.27}, "rVV10's_term_within_the_whole_eV": -0.44, "bader_charges_e": {"net_on_the_adsorbate's_atoms": 0.16, "at_its_closest_bonds_before_and_after": {"adsorbate S (which had bonds to 1 C and 1 H)": [0.1, 0.07], "surface W (which had bonds to 5 O)": [3.13, 3.11]}}, "dipole_of_the_free_adsorbate_debye": 1.03, "shift_of_the_vacuum_level_on_adsorption_eV": -0.75, "other_relaxed_structures": [{"binding": "No atom of it is within bonding distance of the surface, and it has no ordinary hydrogen bond.", "energy_from_the_same_zero_eV": -0.73}], "structure": {"about": "In Å, from the slab's nearest atom, with z along the outward normal.", "cell_ang": [[10.416, 0.0, 0.0], [-0.042, 10.416, 0.0], [0.0, 0.0, 37.0]], "adsorbate": ["S -2.01 -2.42 0.43", "C -3.23 -1.55 1.39", "C -4.43 -2.16 1.76", "C -5.31 -1.46 2.58", "C -5.01 -0.17 3.00", "C -3.82 0.43 2.60", "C -2.92 -0.26 1.80", "H -2.53 -3.65 0.58", "H -4.67 -3.16 1.43", "H -6.24 -1.93 2.88", "H -5.70 0.37 3.63", "H -3.59 1.44 2.92", "H -1.98 0.19 1.51"], "nearest_atoms_of_the_slab": ["O 0.00 0.00 0.00", "O -5.12 -5.18 0.01", "O -0.31 -4.94 -0.04", "O -4.00 -3.43 -1.76", "W -2.59 -2.25 -2.34", "O -1.43 -3.73 -2.23", "O -1.15 -1.08 -2.27", "O -5.58 0.33 -0.05", "O -3.74 -0.84 -1.77", "O -1.46 1.50 -1.77", "W -5.12 -4.91 -1.66", "W 0.04 -4.86 -1.70", "W 0.07 0.31 -1.66", "O -6.67 -3.72 -1.76", "O -3.70 -6.08 -2.16"]}}, "orbital_levels_from_the_vacuum_eV": {"about": "A thin slab's edges differ from a thick crystal's, and may be those of either face. An empty level within 1.2 eV of the vacuum is left out.", "r²SCAN+rVV10": {"clean_slab_over_the_whole_zone": {"highest_filled": -8.24, "lowest_empty": -6.9}, "free_adsorbate": {"highest_filled": -5.56}, "clean_slab_on_the_mesh": {"highest_filled": -8.37, "lowest_empty": -6.31}, "with_the_adsorbate_on_the_mesh": {"highest_filled": -6.28, "lowest_empty": -5.56, "shares_of_those_on_the_adsorbate": [0.9, 0.0]}}, "HSE06": {"clean_slab_over_the_whole_zone": {"highest_filled": -8.99, "lowest_empty": -6.78}, "free_adsorbate": {"highest_filled": -6.02}, "clean_slab_on_the_mesh": {"highest_filled": -9.12, "lowest_empty": -6.17}, "with_the_adsorbate_on_the_mesh": {"highest_filled": -6.71, "lowest_empty": -5.42, "shares_of_those_on_the_adsorbate": [0.91, 0.0]}}}, "runs_below": "They are those on the slab with its adsorbate, and any that ran out of memory. The references' had like inputs, and are left out with their warnings. The first steps were stopped after six on purpose, which the DFT code can call a failure.", "run_times": ["relaxations with a learned potential, and not DFT (141 atoms): 53 s on one shared H100.", "search for poses with the learned potential PET-MAD-S 1.6.0 and D3 (141 atoms): 2,412 s on 16 vCPUs (AMD EPYC).", "r²SCAN+rVV10 first steps from several poses in the DFT code, 3 runs (141 atoms): 604 to 2,125 s each on 8 vCPUs (AMD EPYC, Intel Xeon).", "r²SCAN+rVV10 relaxation, 5 runs (141 atoms): 508 to 2,031 s each on 8 vCPUs (AMD EPYC, Intel Xeon).", "r²SCAN+rVV10 single point, 3 runs (141 atoms): 905 to 1,562 s each on 16 vCPUs (Intel Xeon).", "rev-vdW-DF2 and RPBE single points (141 atoms): 163 s on 8 vCPUs (Intel Xeon).", "HSE06 single point (141 atoms): 2,011 s on 16 vCPUs (Intel Xeon).", "run in the DFT code that needed more memory: 3,493 s on 16 vCPUs (Intel Xeon).", "ωB97M-V single point (141 atoms): 3,545 s on 32 vCPUs (Intel Xeon)."]}